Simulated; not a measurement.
{"formula": "BaLa2CoO5", "space_group": "Immm", "property": "orbital make-up of the electronic states", "method": {"name": "r²SCAN+U (U = 2.3 eV on Co), with Löwdin's projections of the states", "program": "our DFT code", "known_error": "In our tests on eleven compounds of Cr to Ni, VASP's U, which acts on other orbitals than our DFT code's, gave the d states 1 to 9 points more of the valence edge, in one made the lowest empty state another band's, and moved the d states' centre up by up to 0.4 eV and the anion's p down by up to 0.6 in the five where those were compared, while another choice of orbitals often changes a share by 10 to 60% of itself."}, "notes": ["Our DFT code projects the states on free atoms' orbitals, made orthogonal by Löwdin's method, and our own script averages over energy, so counts and shares are approximate.", "A shell's centre is the mean energy of the middle 80% of its filled states, over all its element's atoms, and its marks are the means around their 10% and 90% points. Its count includes its share of the bonds, so a formally empty shell has one too.", "What a shell has below the lowest energy that is counted, as in the 2s bands of N, O and F, is left out, so its count can be short.", "Energies are from the valence-band top, and states are counted down to −12 eV, or −17 for Ba 5p. A shell may have gaps between its marks, so its centre is a mean and needn't be a level. Weight in a distant band can pull a mark far out, and the centre too.", "The U lowers the filled states of the shell that it acts on and raises the empty ones, so these figures depend on its size.", "The shares of the highest filled and the lowest empty state are means over any states that are degenerate with them. Those within 0.3 eV can differ, since a flatter band nearby can outweigh that state.", "The rest of the states lies in shells that aren't named, such as most elements' outer s, or in no orbital, as between the atoms. Most metals' empty p shells aren't projected on, so their neighbours' counts and shares take in part of that weight.", "The empty d shell of Ba is projected on for the shares, and not for the counts.", "The d shells of Ba and La are wide enough to take in part of the neighbours' states, so their weight in the filled states can be too high.", "The f shell of La is empty in the free atom, so its count is mixed in from other states, and its weight in the filled states depends much on the projection.", "r²SCAN puts the empty f levels of La too low, so their share of the lowest empty states can be too high.", "These states are calculated without spin–orbit coupling, which would split Ba 5p.", "The remaining notes are on the crystal's structure and ground state.", "In our tests on oxides, the gap in r²SCAN with a U missed measured ones by 0.5 eV on average, and was about as often too wide as too narrow.", "r²SCAN+U can choose the wrong magnetic order, or give one to a crystal that really has none."], "caution": "The crystal's structure or ground state is in some doubt; see the notes after the results.", "values": {"filled_shells": {"Ba 5p": {"electrons_per_atom": 5.9, "centre_eV": -12.32, "lower_mark_eV": -12.5, "upper_mark_eV": -12.1}, "La 5d": {"electrons_per_atom": 1.2, "centre_eV": -2.87, "lower_mark_eV": -4.2, "upper_mark_eV": -1.6}, "La 4f": {"electrons_per_atom": 0.2, "centre_eV": -1.98, "lower_mark_eV": -3.5, "upper_mark_eV": -0.9}, "Co 3d": {"electrons_per_atom": 7.2, "centre_eV": -2.83, "lower_mark_eV": -5.1, "upper_mark_eV": -0.4}, "O 2p": {"electrons_per_atom": 4.9, "centre_eV": -2.35, "lower_mark_eV": -4.1, "upper_mark_eV": -1.1}}, "shares_within_0.3_eV_of_the_valence_band_top_percent": {"Co 3d": 51, "O 2p": 43, "La 4f": 2, "La 5d": 1, "Ba 5d": 1, "the rest": 3}, "shares_within_0.3_eV_of_the_conduction_band_bottom_percent": {"Ba 5d": 45, "La 5d": 37, "O 2p": 8, "La 4f": 7, "Co 3d": 1, "the rest": 3}, "shares_of_the_highest_filled_state_percent": {"Co 3d": 56, "O 2p": 39, "La 4f": 1, "La 5d": 1, "the rest": 3}, "shares_of_the_lowest_empty_state_percent": {"Ba 5d": 51, "La 5d": 34, "La 4f": 6, "O 2p": 6, "the rest": 3}}, "structure": {"cell": {"a": 3.866, "b": 6.063, "c": 11.983}, "sites": [["Ba", "2a", 0, 0, 0], ["La", "4j", 0.5, 0, 0.2974], ["Co", "2c", 0.5, 0.5, 0], ["O", "2d", 0.5, 0, 0.5], ["O", "8l", 0, 0.2436, 0.3568]], "relaxed_in": "r²SCAN+U (U = 2.3 eV on Co)", "starting_structure": "a calculated one from the Open Quantum Materials Database"}, "ground_state": {"method": "r²SCAN+U", "program": "our DFT code", "energy_above_hull_meV_per_atom": 18, "magnetic_order": "antiferromagnetic"}, "notes_on_the_results": {"notes": ["The highest energy at which Ba 5p holds most of the states is −11.96 eV, and the next band begins 5.70 eV above that.", "The remaining notes are on the crystal's structure and ground state.", "The crystal lies 18 meV per atom above another structure of this formula, one from our own calculations in space group I4/mcm.", "The electrons with a U may settle in several states, and this is the lowest that a search found in this cell."]}, "run_times": {"this_property": ["Our DFT code, r²SCAN+U single point with density of states, 2 runs (18 atoms, 100 k-points, 900-point k-mesh for the density of states, spin-polarised): 64 to 69 s each on 16 vCPUs (AMD EPYC).", "Of these, the runs added for the analysis of the shells (methods run: r²SCAN+U) used 18 vCPU-minutes.", "Of these, the runs added for the analysis of the band edges (methods run: r²SCAN+U) used 17 vCPU-minutes.", "A calculation may also rest on runs that weren't added for it."]}}